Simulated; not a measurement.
{"formula": "Pd2Hg5", "space_group": "P4/mbm", "property": "relaxed structure and formation energy", "method": {"name": "r²SCAN", "program": "our DFT code", "known_error": "On alloys and other crystals with few anions or none in our tests, it missed measured formation enthalpies by 0.05 eV per atom and volumes by 1.5% on average. Its competing phases and elements may have used any of our builds. Put on one zero, their energies agreed within 0.13 meV per atom in nine of ten, but about one magnetic run in fifty ended in another state."}, "notes": ["The values with spin–orbit coupling rest on a further run, with no atom moved. All the others leave it out. In our tests on six compounds, our DFT code and VASP differed by 0.01 eV per atom on average in the coupling's effect on the formation energy.", "The hull is built from a list of measured and predicted phases of these elements, in the same method. Most of those were relaxed by a learned potential and then loosely by DFT, which in a few left the potential's cell as it was.", "In our tests the cohesive energies of 22 transition metals missed by 0.4 eV per atom on average, and a compound carries its elements' errors in proportion.", "The states at the Fermi level are averaged over about 0.1 eV.", "A label such as Hg1 counts that element's sites, in the structure's order.", "Our list of phases has no other structure of this formula, so none was compared."], "caution": "Some of these results are doubtful; see the notes after them.", "structure": {"cell": {"a": 9.772, "c": 2.971}, "sites": [["Pd", "4g", 0.1801, 0.6801, 0], ["Hg", "2c", 0, 0.5, 0.5], ["Hg", "8j", 0.0641, 0.2041, 0.5]], "relaxed_in": "r²SCAN", "before_relaxation": {"source": "a measured one from the Crystallography Open Database", "space_group": "P4/mbm", "cell": {"a": 9.463, "c": 3.031}, "sites": [["Pd", "4g", 0.21, 0.71, 0], ["Hg", "2c", 0, 0.5, 0.5], ["Hg", "8j", 0.04, 0.22, 0.5]]}}, "values": {"formation_energy_eV_per_atom": -0.106, "energy_above_hull_meV_per_atom": 55, "cohesive_energy_eV_per_atom": 1.61, "band_gap_eV": 0.0, "states_at_fermi_level_per_eV_per_atom": 0.42, "unenhanced_sommerfeld_coefficient_mJ_per_K2_per_mol_of_atoms": 0.99, "density_g_per_cm3": 14.23, "volume_Å3_per_atom": 20.26, "magnetic_order": "none", "formation_energy_with_spin_orbit_eV_per_atom": -0.137, "band_gap_with_spin_orbit_eV": 0.0, "states_at_fermi_level_with_spin_orbit_per_eV_per_atom": 0.43, "dimensions_of_bonding": 3, "is_polar": false, "nearest_neighbours_Å": {"Pd–Hg": 2.9}, "neighbours": {"Pd": "10 Hg (2 at 2.90, 4 at 2.92 and 4 at 3.03 Å) and 2 Pd at 2.97 Å", "Hg1": "4 Pd at 2.90 Å and 6 Hg (4 at 2.96 and 2 at 2.97 Å)", "Hg2": "4 Pd (2 at 2.92 and 2 at 3.03 Å) and 6 Hg (3 at 2.96, 2 at 2.97 and 1 at 3.20 Å)"}, "lowest_mixture_of_other_formulas": [{"formula": "PdHg2", "space_group": "P4/mmm", "share_of_atoms": 0.643, "formation_energy_eV_per_atom": -0.178, "structure_is_by_analogy": true}, {"formula": "PdHg4", "space_group": "Im-3m", "share_of_atoms": 0.357, "formation_energy_eV_per_atom": -0.132, "structure_is_by_analogy": true}], "energy_above_that_mixture_meV_per_atom": 55}, "measured": ["Measured at an unlisted temperature: a = 9.463 Å and c = 3.031 Å (Monatshefte für Chemie 96, 884, 1965; COD 1523591). The relaxed volume is 4.5% larger. In the measured cell, the relaxed fractional coordinates put the farthest atom 0.40 Å from its measured place. One Hg atom's 4 nearest Pd in the measured crystal lie at a mean of 3.19 Å, and in the relaxed one the same atoms lie at a mean of 2.90 Å. One Hg atom's 6 nearest Hg in the measured crystal lie at a mean of 2.79 Å, and in the relaxed one the same atoms lie at a mean of 2.96 Å. Either the calculation or the measurement may be at fault, since published coordinates are often much less sure than the cell.", "Measured: volume 19.39 Å³/atom (diffraction)."], "notes_on_the_results": {"notes": ["DFT reaches this structure both by itself and after a learned potential has taken the relaxation's first steps. No distortion of lower symmetry was looked for, except any that an order of spins or orbitals brings, so the crystal may be unstable against one.", "The crystal's relaxation moved far from the starting structure.", "The formation energy is relative to fcc Pd (ferromagnetic in r²SCAN, unlike the real metal; the moments lower that metal by about 10 meV per Pd atom) and solid Hg.", "The relaxed crystal is itself among the listed phases, one from the Materials Project, and the Materials Project or the COD lists a sample in its space group.", "No lower state came from starting with parallel or opposed spins."]}, "run_times": {"relaxation_and_ground_state": ["Our DFT code, r²SCAN single point, 9 runs (14 atoms): from 14 s (108 k-points, light settings) to 56 s (108 k-points, spin-polarised, light settings) on 4 vCPUs (AMD EPYC), summing to 4.3 min.", "Our DFT code, r²SCAN single point, 3 runs (28 atoms, 54 k-points, spin-polarised, light settings): 11 to 16 s each on 16 vCPUs (AMD EPYC), summing to 41 s.", "Our DFT code, r²SCAN relaxation, 2 runs (14 atoms, 5 steps): 9 s (126 k-points) and 21 s (324 k-points) on 16 vCPUs (AMD EPYC).", "Our DFT code, r²SCAN relaxation (14 atoms, 81 k-points, 6 steps): 33 s on 4 vCPUs (AMD EPYC).", "Our DFT code, r²SCAN single point with band energies (14 atoms, 144 k-points, bands at 108 k-points): 18 s on 16 vCPUs (AMD EPYC).", "Our DFT code, r²SCAN single point with density of states (14 atoms, 90 k-points, 720-point k-mesh for the density of states): 15 s on 16 vCPUs (AMD EPYC).", "Our DFT code, r²SCAN+SOC single point with density of states (14 atoms, 90 k-points, 720-point k-mesh for the density of states): 44 s on 16 vCPUs (AMD EPYC).", "Together these used 59 vCPU-minutes."]}}